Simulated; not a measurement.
{"formula": "Fe6IrGa", "space_group": "R-3m", "property": "relaxed structure and formation energy", "method": {"name": "r²SCAN", "program": "dft", "known_error": "On magnetic metals in our tests, it missed measured formation enthalpies by 0.08 eV per atom and volumes by 2% on average. Its competing phases and elements may have used any of our builds. Put on one zero, their energies agreed within 0.13 meV per atom in nine of ten, but about one magnetic run in fifty ended in another state."}, "notes": ["A learned potential took the relaxation's first steps, and DFT finished it. No distortion of lower symmetry was looked for, except any that an order of spins or orbitals brings, so the crystal may be unstable against one.", "The values with spin–orbit coupling rest on a further run, with no atom moved and the spins started along c. All the others leave it out.", "The hull is built from a list of measured and predicted phases of these elements, in the same method. Most of those were relaxed by a learned potential and then loosely by DFT, which in a few left the potential's cell as it was.", "In our tests the cohesive energies of 22 transition metals missed by 0.4 eV per atom on average, and a compound carries its elements' errors in proportion.", "The states at the Fermi level are averaged over about 0.1 eV.", "A label such as Fe1 counts that element's sites, in the structure's order.", "The formation energy is relative to ferromagnetic bcc Fe, fcc Ir and α-Ga.", "Our list of phases has no other structure of this formula, so none was compared.", "r²SCAN puts the magnetic metals Cr, Fe and Co too low in energy beside many of their compounds, so one that has been made can seem unstable, most of all where that element is among its competing phases. In our tests, the formation energies of CoSb, Co₂P, Zr₂Co, HfCo₂, FeGe, FeSi and Cr₃Si lay about 0.1 to 0.2 eV per atom above measured ones, but those of Pt's alloys with Cr or Fe (CrPt₃, FePt, FePt₃ and Fe₃Pt) lay about as far below.", "The magnetic orders were compared without spin–orbit coupling, which is strong on Ir, and can change which is lowest.", "r²SCAN can give a metal moments that are too large, or that the real one lacks, and can choose the wrong order."], "structure": {"cell": {"a": 4.129, "c": 20.327}, "sites": [["Fe", "6c", 0, 0, 0.1246], ["Fe", "6c", 0, 0, 0.2475], ["Fe", "6c", 0, 0, 0.3751], ["Ir", "3a", 0, 0, 0], ["Ga", "3b", 0, 0, 0.5]], "relaxed_in": "r²SCAN", "before_relaxation": {"source": "a calculated one from the Alexandria database", "space_group": "R-3m", "cell": {"a": 4.131, "c": 20.182}, "sites": [["Fe", "6c", 0, 0, 0.1249], ["Fe", "6c", 0, 0, 0.2484], ["Fe", "6c", 0, 0, 0.375], ["Ir", "3a", 0, 0, 0], ["Ga", "3b", 0, 0, 0.5]]}}, "values": {"formation_energy_eV_per_atom": -0.121, "energy_above_hull_meV_per_atom": 28, "cohesive_energy_eV_per_atom": 4.87, "band_gap_eV": 0.0, "states_at_fermi_level_per_eV_per_atom": 0.49, "unenhanced_sommerfeld_coefficient_mJ_per_K2_per_mol_of_atoms": 1.15, "density_g_per_cm3": 9.91, "volume_Å3_per_atom": 12.51, "magnetic_order": "ferromagnetic", "kind_of_order_is_decided_in_this_method": true, "net_moment_μB_per_formula_unit": 17.35, "formation_energy_with_spin_orbit_eV_per_atom": -0.12, "band_gap_with_spin_orbit_eV": 0.0, "states_at_fermi_level_with_spin_orbit_per_eV_per_atom": 0.48, "dimensions_of_bonding": 3, "is_polar": false, "nearest_neighbours_Å": {"Fe–Fe": 2.5, "Fe–Ga": 2.53, "Fe–Ir": 2.53}, "neighbours": {"Fe1": "10 Fe (4 at 2.50 to 2.51 and 6 at 2.92 to 2.94 Å), 1 Ir at 2.53 Å and 3 Ga at 2.53 Å", "Fe2": "8 Fe at 2.50 to 2.59 Å, 3 Ga at 2.90 Å and 3 Ir at 2.95 Å", "Fe3": "3 Ir at 2.53 Å, 1 Ga at 2.54 Å and 10 Fe (4 at 2.55 to 2.59 and 6 at 2.92 to 2.93 Å)", "Ir": "14 Fe (8 at 2.53 and 6 at 2.95 Å)", "Ga": "14 Fe (6 at 2.53, 2 at 2.54 and 6 at 2.90 Å)"}, "lowest_mixture_of_other_formulas": [{"formula": "Fe7Ir", "space_group": "Im-3m", "share_of_atoms": 0.667, "formation_energy_eV_per_atom": -0.096, "structure_is_by_analogy": true}, {"formula": "Fe3Ga", "space_group": "Pm-3m", "share_of_atoms": 0.222, "formation_energy_eV_per_atom": -0.126, "structure_is_from": "the Materials Project"}, {"formula": "Ir3Ga5", "space_group": "P-4n2", "share_of_atoms": 0.111, "formation_energy_eV_per_atom": -0.517, "structure_is_from": "the Materials Project"}], "energy_above_that_mixture_meV_per_atom": 28}, "run_times": {"relaxation_and_ground_state": ["The learned potential PET-OMat, first guess at the structure, which DFT may not use (8 atoms): 10 s on 4 vCPUs (Intel Xeon).", "r²SCAN single point, 21 runs: from 6 s (8 atoms, 392 k-points, light settings) to 27 s (16 atoms, 196 k-points, spin-polarised, light settings) on 4 vCPUs (AMD EPYC), summing to 5.4 min.", "r²SCAN single point, 20 runs (spin-polarised): from 8 s (16 atoms, 196 k-points, light settings) to 36 s (16 atoms, 420 k-points) on 16 vCPUs (AMD EPYC), summing to 4.6 min.", "r²SCAN relaxation, 6 runs (spin-polarised): from 10 s (16 atoms, 196 k-points, 6 steps) to 99 s (16 atoms, 210 k-points, 9 steps) on 16 vCPUs, summing to 3.3 min.", "r²SCAN single point with band energies (8 atoms, 864 k-points, bands at 213 k-points, spin-polarised): 16 s on 16 vCPUs (AMD EPYC).", "r²SCAN single point with density of states (8 atoms, 196 k-points, 1,568-point k-mesh for the density of states, spin-polarised): 10 s on 16 vCPUs (AMD EPYC).", "r²SCAN+SOC single point with density of states (8 atoms, 196 k-points, 1,568-point k-mesh for the density of states): 23 s on 16 vCPUs (AMD EPYC).", "Together these used 2.7 vCPU-hours."]}}